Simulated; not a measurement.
{"formula": "Sc5Pd4In", "space_group": "P4/mmm", "property": "Bader charges", "method": {"name": "r²SCAN, with Bader's analysis of the density", "program": "our DFT code", "known_error": "In our tests on over 100 crystals, our DFT code's and VASP's mean charges of an element differed by 0.01 e in the median, and by about 0.3 e at most, in perchlorates, where our DFT code's match a calculation with all the electrons."}, "notes": ["Sites are numbered by element in the order of the structure's list, and are given only where an element's atoms differ by 0.05 e or more.", "A Bader charge is not an oxidation state: in a salt it's usually smaller, and in an alloy it also counts how the atoms share the space.", "Our own script averages the atoms' charges, and gives any maximum of the density on a bond between two like atoms of a non-metal or metalloid to those atoms.", "Electrons between the atoms, as in an electride, count as an atom's unless the density has a maximum there."], "values": {"mean_charges_e": {"Sc": 1.56, "Pd": -1.64, "In": -1.22}, "charges_of_unlike_sites_e": {"Sc1": 1.6, "Sc2": 1.6, "Sc3": 1.5, "Pd1": -1.6, "Pd2": -1.69}, "mean_basin_volumes_Å3": {"Sc": 11.3, "Pd": 25.3, "In": 30.0}}, "structure": {"cell": {"a": 3.308, "c": 17.168}, "sites": [["Sc", "1a", 0, 0, 0], ["Sc", "2g", 0, 0, 0.1913], ["Sc", "2g", 0, 0, 0.3811], ["Pd", "2h", 0.5, 0.5, 0.0955], ["Pd", "2h", 0.5, 0.5, 0.288], ["In", "1d", 0.5, 0.5, 0.5]], "relaxed_in": "r²SCAN", "starting_structure": "a calculated one from the Alexandria database"}, "ground_state": {"method": "r²SCAN", "program": "our DFT code", "energy_above_hull_meV_per_atom": 13, "magnetic_order": "none"}, "run_times": {"this_property": ["Our DFT code, r²SCAN single point with Bader charges (10 atoms, 484 k-points): 22 s on 4 vCPUs (AMD EPYC)."]}}